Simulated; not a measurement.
{"formula": "Sr3B2N4", "space_group": "P2_12_12_1", "property": "electric field gradients and quadrupole couplings", "method": {"name": "r²SCAN", "program": "dft", "known_error": "In our tests on 74 crystals, 83 quadrupole couplings of various elements lay typically 10% from the measured ones, and within 25% four times in five, though small ones can be far off."}, "notes": ["The gradients are for atoms at rest. Vzz is the tensor's principal value of largest size. A coupling is the size of eQVzz/h, for the isotope's tabulated quadrupole moment Q (Stone, IAEA, INDC(NDS)-0833, 2021). A site's number counts its element's sites in the structure's order.", "The remaining notes are on the crystal's structure and ground state.", "The gap in r²SCAN is typically 20 to 30% too narrow, by our tests."], "caution": "Some of these results are doubtful; see the notes after them.", "values": {"sites": {"Sr1": {"Vzz_1e21_V_per_m2": 3.69, "asymmetry": 0.45, "isotope": "87Sr", "quadrupole_coupling_size_MHz": 27.2, "highest_NQR_line_MHz": 4.47}, "Sr2": {"Vzz_1e21_V_per_m2": 5.71, "asymmetry": 0.77, "isotope": "87Sr", "quadrupole_coupling_size_MHz": 42.1, "highest_NQR_line_MHz": 6.67}, "Sr3": {"Vzz_1e21_V_per_m2": -7.38, "asymmetry": 0.37, "isotope": "87Sr", "quadrupole_coupling_size_MHz": 54.4, "highest_NQR_line_MHz": 8.97}, "B1": {"Vzz_1e21_V_per_m2": -3.4, "asymmetry": 0.01, "Vzz_axis": "towards a neighbouring N", "isotope": "11B", "quadrupole_coupling_size_MHz": 3.34, "highest_NQR_line_MHz": 1.67}, "B2": {"Vzz_1e21_V_per_m2": -3.41, "asymmetry": 0.01, "Vzz_axis": "towards a neighbouring N", "isotope": "11B", "quadrupole_coupling_size_MHz": 3.34, "highest_NQR_line_MHz": 1.67}, "N1": {"Vzz_1e21_V_per_m2": -2.02, "asymmetry": 0.54, "isotope": "14N", "quadrupole_coupling_size_MHz": 1.0, "highest_NQR_line_MHz": 0.887}, "N2": {"Vzz_1e21_V_per_m2": 1.94, "asymmetry": 0.9, "isotope": "14N", "quadrupole_coupling_size_MHz": 0.96, "highest_NQR_line_MHz": 0.937}, "N3": {"Vzz_1e21_V_per_m2": 1.29, "asymmetry": 0.32, "isotope": "14N", "quadrupole_coupling_size_MHz": 0.635, "highest_NQR_line_MHz": 0.528}, "N4": {"Vzz_1e21_V_per_m2": -1.13, "asymmetry": 0.89, "isotope": "14N", "quadrupole_coupling_size_MHz": 0.56, "highest_NQR_line_MHz": 0.545}}}, "structure": {"cell": {"a": 3.972, "b": 10.709, "c": 13.785}, "sites": [["Sr", "4a", 0.0979, 0.1892, 0.3866], ["Sr", "4a", 0.1464, 0.4545, 0.8282], ["Sr", "4a", 0.2187, 0.344, 0.0926], ["B", "4a", 0.0906, 1.0001, 0.0207], ["B", "4a", 0.239, 0.1364, 0.7602], ["N", "4a", 0.0804, 0.3953, 0.4952], ["N", "4a", 0.0925, 0.2461, 0.7425], ["N", "4a", 0.1375, 0.9755, 0.2843], ["N", "4a", 0.2074, 0.1166, 0.0372]], "relaxed_in": "r²SCAN", "starting_structure": "a calculated one from the Open Quantum Materials Database"}, "ground_state": {"method": "r²SCAN", "program": "dft", "energy_above_hull_meV_per_atom": 0, "magnetic_order": "none"}, "notes_on_the_results": {"notes": ["By Löwdin's projections, B1's p orbital along the axis of Vzz holds 0.81 electrons, and the two across it 0.69 each on average; B2's p orbital along the axis of Vzz holds 0.81 electrons, and the two across it 0.70 each on average. These counts move charge from anions to cations, so they compare only between sites with like neighbours, and to about 0.03 electron. In our tests an imbalance of under 0.2 electron followed the gradient poorly.", "Where the asymmetry is near 1, Vzz's sign and axis say little."]}, "run_times": {"this_property": ["r²SCAN single point with electric field gradients (36 atoms, 72 k-points): 18 s on 16 vCPUs (AMD EPYC).", "r²SCAN single point (36 atoms, 72 k-points): 24 s on 16 vCPUs (AMD EPYC).", "Together these used 11 vCPU-minutes."]}}